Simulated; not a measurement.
{"defect": "Ti in place of Si", "place": "1.3 Å into the amorphous SiO₂ from interface 2, the C face, (000-1), of 4H-SiC under SiO₂", "stack": "SiO₂ on the polar faces of 4H-SiC", "series": ["an impurity on one Si site of amorphous SiO₂ (at atom Si206) in a stack of SiO₂ on the polar faces of 4H-SiC, by its element"], "model": "The clean cell has 282 atoms and is 11.1 × 11.1 Å in the plane. It repeats 15 Å of 4H-SiC and 11 Å of amorphous SiO₂, with no vacuum. In the plane the 4H-SiC has r²SCAN's lattice constant (a = 3.078 Å). The film is one small, fully bonded network of about 2.2 g/cm³, which stands in for the glass. Interface 1 has 11 Si–O bonds to the film, with one C adatom on three Si. Interface 2 has eight C–Si and three C–O bonds to the film. The cell is one of 48 networks that were annealed by switching bonds under a model of springs, with eight H atoms on chosen sorts of site. The learned potential PET-MAD relaxed the lowest, and r²SCAN chose among eight for a low energy, a clean gap, a small field in the channel and a usual density. The cell was aged until 47 anneals and pushes with PET-MAD proposed nothing that r²SCAN put 0.01 eV lower. r²SCAN then relaxed its atoms and its period. A real interface has many local structures, and this is only one.", "method": "Plane-wave PAW DFT in our DFT code, with waves that fade out about a cutoff of 510 eV and end at 561, the one k-point (¼, ¼, ¼) and 0.01 eV of Gaussian smearing. The meta-GGA r²SCAN and the screened hybrid HSE06 each relaxed all the atoms, at a fixed lattice. The learned potential PET-MAD, which knows no charge, relaxed 48 starts near this site and proposed 10 forms. Rough neutral single points, and then the relaxed states' orbitals, suggested which charges could be stable with the Fermi level between about -1.6 and 4.7 eV on HSE06's scale below. No charge past ±4 was tried, nor past ±2 in a cell that differs from the clean one only by an O atom or an added H. r²SCAN relaxed the likeliest forms, and some that were built by rule, with the charge +2, +1, 0, −1, −2, −3 or −4. In each charge that it held, it also relaxed any new form among the lowest two that another learned potential found from those forms and 32 or more distortions. That search had two rounds, whose starts and forms are counted together, repeats included. The second had more and other distortions, and handed up to twice as many forms to r²SCAN. HSE06 relaxed the lowest of them and further starts, with the charge 0, −1 or −2. Each charge's lowest state was then solved again, in every functional, with a free spin and a search for lower electronic states. A charge counts only if it stays at the defect. Its periodic images are removed by this study's own solution of Komsa and Pasquarello's model, with a Gaussian charge and a fitted dipole between layers of calculated permittivity, lined up at the far atoms. As a check, HSE06 relaxed each state again in a cell of twice the area, without that search. A layer's band edges are calculated apart, in the same functional on a k-mesh, and lined up by the potential at its inner atoms. They are the bulk material's, and lack a thin layer's confinement, though a monolayer's are those of the lone sheet. A crystal's have r²SCAN's shift from spin–orbit coupling, which nothing else has, and a glass's lie in the tails of its bands. No energy has vibrations or temperature.", "known_errors": "Against 10 measured levels of dangling bonds at Si and SiC under SiO₂, HSE06 was 0.58 eV off on average (28% of the gap). That failed our check, as it did no better between like cases than predicting no change. On Si its +1/0 levels were on average 0.31 eV too low (28%), and its 0/−1 levels 0.13 eV too high (12%). On SiC those of a C adatom over a second-layer C, which may not be the measured centre, were 2.01 eV too high (62%). On the hollow site, which was tried afterwards, its +1/0 level was 0.43 eV too low (13%), and its 0/−1 level 0.92 eV too high (28%). Against 46 measured levels of main-group defects in bulk crystals, placed in the middle of such stacks' channels, HSE06 gave a value for 43, and was 0.13 eV off on average (7% of the gap). That missed our marks, but beat predicting no change between like cases. Against 24 measured levels of transition metals placed likewise, HSE06 was 0.18 eV off on average (13% of the gap). That passed our check. Against 9 measured levels in insulators, which are less surely assigned, HSE06 gave a value for 7, and was 0.54 eV off on average (8% of the insulator's calculated gap), mostly too low. That missed our marks, but beat predicting no change between like cases. Against 36 measured valence offsets at insulators, HSE06 was 0.73 eV off on average (36% of their size), mostly too low. That missed our marks, but beat predicting no change between like cases. HSE06's isotropic hyperfine couplings were a median of 22% from 9 measured ones. That missed our marks, but beat predicting no change between like cases. This stack's HSE06 barrier for holes from 4H-SiC into amorphous SiO₂, at its (0001) face, is 0.64 eV (23%) under the median of 4 laboratories' measurements, which span 1.1 eV. This stack's HSE06 barrier for electrons from the valence edge of 4H-SiC into amorphous SiO₂, at its (0001) face, is 0.72 eV (12%) under one laboratory's measurement. A 4×4 k-mesh moved r²SCAN's formation energies of seven defects by up to 0.03 eV (about 1%) in a stack on Si that is 12 Å wide, and a Si vacancy's by 0.18 eV (about 5%) in one of 11 Å. The search for forms had one round unless the method says two, and it can miss a lower one, above all in a glass. After one round, a harder search put some charge over 0.1 eV lower in r²SCAN in 18 of 70 random defects, by 0.55 eV on average (19% of those formation energies) and up to 1.3. After two, a third round did so in 8 of 50 others, by 0.47 eV on average (23% of those formation energies) and up to 1.0. A state with fewer than two unpaired electrons had our DFT code's light search for lower electronic states, and its standard one lowered none of 180 such states. In 139 defects, VASP's r²SCAN levels on the same structures differed by 0.02 eV on average (0.8% of the first layer's HSE06 gap).", "notes": ["The defect may have further levels in its own layer's wider gap, since a charge whose orbital lies in the bands of 4H-SiC can't be kept on it here.", "At a level outside the gap of 4H-SiC, one of the two charges would in time give its carrier to those bands. It stays at the defect here, since this thin cell's gap is wider or its own atoms hold it."], "conventions": "Edges, levels and orbitals count from each functional's own valence edge of 4H-SiC, where that layer comes nearest to the defect. A formation energy has the Fermi level there, and exchanges atoms with hcp Ti and Si. A solid element has its r²SCAN structure, a dense k-mesh, and no spin unless it's Cr, Mn, Fe, Co or Ni. A hybrid's energy for a metal is a doubtful zero, as the program often warned there of an unstable state, and its search lowered Co and Ni by 0.1 to 0.3 eV an atom. Atoms keep their numbers in the clean stack. The near atoms' places count from the defect's centre, with z across the layers. Each is at its periodic image nearest that, so a bond may cross the cell's edge. An IAO charge is an atom's charge in our DFT code's intrinsic atomic orbitals. A distortion includes any shift of whole layers against each other, which so small a cell can exaggerate.", "the_site_in_the_clean_stack_in_HSE06": {"atoms": [{"atom": "Si206", "bonds_angstrom": ["O 1.598", "O 1.605", "O 1.612", "C 1.846"], "bond_angles_degrees": [105.8, 107.1, 109.1, 110.7, 110.8, 113.3], "iao_charge": 1.66}]}, "band_edges_eV": {"HSE06": {"4H-SiC": {"valence": 0.0, "conduction": 3.13}, "amorphous SiO₂": {"valence": -2.3, "conduction": 5.17}}, "HISS": {"4H-SiC": {"valence": 0.0, "conduction": 3.67}, "amorphous SiO₂": {"valence": -2.62, "conduction": 5.92}}, "TASK": {"4H-SiC": {"valence": 0.0, "conduction": 2.96}, "amorphous SiO₂": {"valence": -2.06, "conduction": 6.44}}, "r²SCAN": {"4H-SiC": {"valence": 0.0, "conduction": 2.6}, "amorphous SiO₂": {"valence": -1.87, "conduction": 4.49}}, "G₀W₀ from HSE06, in the bulk crystal, on HSE06's scale, with no like correction to the defect's levels": {"known_error": "G₀W₀'s edges aren't shown to be better than the hybrids'. It has no vertex terms or vibrations, its gap of Si is 1.41 eV, or 26% over the 1.12 measured at room temperature, and a start from r²SCAN made seven crystals' gaps 6 to 15% narrower.", "4H-SiC": {"valence": -0.68, "conduction": 3.01}}}, "lowest held charges as the Fermi level rises through the gap of 4H-SiC": {"HSE06": ["0"], "HISS": ["0", "−1"], "TASK": ["0"], "r²SCAN": ["0"]}, "charge_transition_levels": [{"charges": "0/−1", "eV": {"HSE06": 3.5, "HISS": 3.62, "TASK": 3.33, "r²SCAN": 3.13}, "against 4H-SiC": {"over the conduction edge": ["HSE06", "TASK", "r²SCAN"], "in the gap": ["HISS"]}, "in_HSE06": {"both_charges_can_be_the_lowest": true, "mass_weighted_distortion_angstrom_root_u": 2.4, "from the edges of 4H-SiC, eV": {"over_valence": 3.5, "under_conduction": -0.37}, "from the edges of amorphous SiO₂, eV": {"over_valence": 5.8, "under_conduction": 1.67}, "at the fixed atoms of charge −1": {"vertical_level_eV": 2.66, "relaxation_energy_eV": 0.84}, "eV in a cell of twice the area": 3.49}}], "charge_states": [{"charge": "0", "formation_energy_eV": {"HSE06": 0.44, "HISS": 0.49, "r²SCAN": 0.53}, "in_HSE06": {"net_spin_moment_mu_B": 0, "atoms": [{"atom": "Ti283", "bonds_angstrom": {"O237": 1.743, "O251": 1.755, "O266": 1.778, "C11": 2.055}, "bond_angles_degrees": [98.6, 106.9, 110.9, 110.9, 112.9, 115.3], "iao_charge": 1.45}], "new_bonds_angstrom": {"C11–Ti283": 2.05, "O237–Ti283": 1.74, "O251–Ti283": 1.75, "O266–Ti283": 1.78}, "largest_move_of_a_host_atom_angstrom": {"within 5 Å": 0.32, "beyond": 0.13}, "included_correction_for_periodic_images_eV": 0.0, "near_atoms_angstrom": {"Ti283": [0.0, 0.0, 0.0], "O237": [1.01, -1.35, -0.43], "O251": [-1.66, -0.2, -0.53], "O266": [0.76, 1.54, -0.46], "C11": [0.02, -0.25, 2.04], "Si213": [2.26, 1.94, 0.02], "H187": [-0.93, 2.7, 0.94], "Si209": [0.97, -2.89, 0.06], "Si198": [-3.05, 0.22, 0.16], "Si16": [-1.27, 0.94, 2.64], "Si27": [1.73, 0.24, 2.62], "H186": [2.98, -0.98, 0.97], "Si21": [-0.4, -1.98, 2.61], "C2": [-0.84, 2.67, 2.03], "H185": [-2.14, -2.56, 0.98], "C5": [2.22, 1.91, 1.91], "O273": [-0.33, -3.51, -0.67]}}, "change of HSE06's formation energy in a cell of twice the area, eV": -0.04}, {"charge": "−1", "formation_energy_eV": {"HSE06": 3.95, "HISS": 4.11, "r²SCAN": 3.66}, "in_HSE06": {"net_spin_moment_mu_B": 1, "atoms": [{"atom": "Ti283", "bonds_angstrom": {"O251": 1.818, "O266": 1.833, "O237": 1.838, "C11": 2.18}, "bond_angles_degrees": [89.8, 105.8, 109.8, 112.1, 112.8, 121.7], "iao_charge": 1.28}], "new_bonds_angstrom": {"C11–Ti283": 2.18, "O237–Ti283": 1.84, "O251–Ti283": 1.82, "O266–Ti283": 1.83}, "largest_move_of_a_host_atom_angstrom": {"within 5 Å": 0.54, "beyond": 0.13}, "hirshfeld_spins": {"Ti283": 0.75}, "hyperfine_couplings_MHz": [{"atom": "Ti283", "isotope": "Ti-47", "isotropic": 15.1, "principal_values": [-2.5, 6.6, 41.1]}, {"atom": "O237", "isotope": "O-17", "isotropic": -9.6, "principal_values": [-19.3, -6.0, -3.4]}, {"atom": "Si16", "isotope": "Si-29", "isotropic": -14.8, "principal_values": [-17.8, -13.6, -13.2]}, {"atom": "C11", "isotope": "C-13", "isotropic": -10.1, "principal_values": [-11.7, -10.5, -8.2]}], "localised_orbitals": [{"eV": 3.03, "spin": "up", "filling": 1.0, "share_on_the_near_atoms": 0.93, "largest_shares": {"Ti283": 0.67}}], "included_correction_for_periodic_images_eV": 0.1, "near_atoms_angstrom": {"Ti283": [-0.08, 0.18, -0.06], "O237": [0.97, -1.29, -0.4], "O251": [-1.73, -0.23, -0.69], "O266": [0.76, 1.76, -0.49], "C11": [0.03, -0.25, 2.07], "Si209": [0.97, -2.8, 0.06], "Si213": [2.26, 1.97, 0.0], "H187": [-0.92, 2.72, 0.95], "Si198": [-3.02, 0.21, 0.11], "Si16": [-1.25, 0.92, 2.61], "Si27": [1.71, 0.23, 2.62], "H186": [2.95, -0.98, 0.99], "Si21": [-0.39, -1.95, 2.61], "H185": [-2.12, -2.54, 0.99], "C2": [-0.84, 2.67, 2.04], "C5": [2.23, 1.91, 1.91], "O273": [-0.3, -3.53, -0.65]}}, "change of HSE06's formation energy in a cell of twice the area, eV": -0.05}], "to_add_to_HSE06's_formation_energies_eV": {"with Si from amorphous SiO₂ that is in equilibrium with the element O": -8.58}, "charges_tried_and_not_held": {"HSE06": {"−2": "an electron lay in the stack's own empty states, wholly or in part"}, "r²SCAN": {"+2": "a hole lay in the stack's own filled states, wholly or in part", "+1": "a hole lay in the stack's own filled states, wholly or in part", "−2": "an electron lay in the stack's own empty states, wholly or in part", "−3": "an electron lay in the stack's own empty states, wholly or in part", "−4": "an electron lay in the stack's own empty states, wholly or in part"}}, "agreement_of_the_functionals": {"formation_energies_of_one_sign": "2 of 2"}, "run_times": ["r²SCAN relaxation in our DFT code (282 atoms): 48 s on 16 vCPUs (AMD EPYC).", "search of the defect's forms with the learned potential PET-MAD, 2 runs (282 atoms): 327 to 442 s each on 16 vCPUs (AMD EPYC).", "r²SCAN single point with a search for lower states in our DFT code (282 atoms): 100 s on 16 vCPUs (AMD EPYC).", "r²SCAN rough single points on the proposed forms in our DFT code, 2 runs (282 atoms): 45 to 104 s each on 16 vCPUs (AMD EPYC 9755, Intel Xeon Platinum 8488C).", "r²SCAN relaxation in our DFT code, 19 runs (282 atoms): 11 to 38 s each on one H100.", "relaxations with a learned potential, and not DFT, 4 runs (282 atoms): 6 to 17 s each on one shared H100.", "r²SCAN single point with a search for lower states in our DFT code, 2 runs (282 atoms): 19 to 21 s each on one H100.", "HSE06 relaxation in our DFT code (282 atoms): 221 s on 16 vCPUs (AMD EPYC).", "HSE06 single point with a search for lower states in our DFT code (282 atoms): 29 s on one H200.", "HSE06 relaxation in our DFT code, 5 runs (282 to 564 atoms): 15 to 108 s each on one H100.", "HSE06 single point with a search for lower states in our DFT code, 3 runs (282 atoms): 33 to 82 s each on one H100.", "HISS single point with a search for lower states in our DFT code, 2 runs (282 atoms): 62 to 106 s each on one H100.", "HISS single point with a search for lower states in our DFT code (282 atoms): 53 s on one H200.", "TASK single point with a search for lower states in our DFT code, 2 runs (282 atoms): 17 to 19 s each on one H100.", "TASK single point with a search for lower states in our DFT code (282 atoms): 84 s on 16 vCPUs (AMD EPYC).", "HSE06 relaxation in our DFT code (564 atoms): 32 s on one H200."]}